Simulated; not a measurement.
{"formula": "Al17O21N3", "space_group": "P1", "property": "point defect", "of": {"defect": "N on O's site", "site": ["O", "1a", 0.1456, 0.904, 0.1723]}, "method": {"name": "r²SCAN supercell at one k-point, searched from several starting structures in PBEsol, relaxed in VASP, given its energies by single points in our DFT code, corrected for its size, and set against HSE06's band edges", "program": "VASP 6.6.1 for the supercells' structures, with our DFT code for their energies, our DFT code for the band edges and the permittivity, and pydefect 0.10.1 for the correction", "known_error": "This sort of defect wasn't checked systematically, but donors' levels deeper than 0.1 eV were 0.4 eV from measured ones on average, and anion vacancies' 0.6 eV, and localised holes were up to 0.8 eV too deep; formation energies were 0.5 eV off for Schottky and Frenkel pairs, nearly all in halides, and a like calculation of neutral oxygen vacancies was 0.8 eV off. All those tests but the oxygen vacancies' had VASP's energies for the supercells, and not our DFT code's. The cells weren't relaxed again in our DFT code, which would usually change the energies only slightly. A capture's relaxation and emission peak are more sensitive to that."}, "notes": ["Charges from +3 to −1 were calculated, in a supercell of 82 atoms whose images lie 9.6 Å apart. There, at one mean-value k-point, away from Γ, VASP relaxed 17 defect structures with PBEsol, and then, with r²SCAN, the best at each charge that the defect held. A relaxation stops, often at its first step in the second functional, once it is predicted to gain under 4 meV more in the first or 8 meV in the second, and that gain is counted. One that runs out of steps may have up to 50 meV left. The size correction (after Kumagai and Oba) uses a static permittivity of 8.9 to 9.5 by axis. Of three sites it is on the one that is lowest at a charge of −1, by 0.23 and 1.25 eV in PBEsol. Its other charges were started only there, and on another site its levels may differ. Of the 21 sites that O has, only three were calculated.", "The remaining notes are on the crystal's structure and ground state.", "The gap in r²SCAN is typically 20 to 30% too narrow, by our tests."], "caution": "Some of these results are doubtful; see the notes after them.", "values": {"host_band_gap_eV": 5.87, "stable_charges": [0, -1], "further_charges_may_be_stable": true, "transition_levels": [{"charges": "0/-1", "above_valence_band_eV": 1.65, "below_conduction_band_eV": 4.22, "kind": "hole localised at the defect"}], "formation_energy_with_fermi_level_at_valence_band_top_eV": {"0": 2.14, "-1": 3.79}, "formation_energy_with_fermi_level_in_mid_gap_eV": 0.85, "growth_for_these_energies": {"favours_the_defect": "most", "chemical_potentials_from_elements_at_0_K_eV": {"N": -1.03, "O": -4.03}, "in_equilibrium_with": ["the phases into which the crystal would decompose, in its place", "N₂ gas at 1000 K and 1 bar", "solid AlN from the Materials Project", "solid Al₂O₃ from the Materials Project"]}, "opposite_growth": {"chemical_potentials_from_elements_at_0_K_eV": {"N": -3.26, "O": -5.51}, "in_equilibrium_with": ["the phases into which the crystal would decompose, in its place", "elemental Al", "solid AlN from the Materials Project", "solid Al₂O₃ from the Materials Project"], "adds_to_formation_energy_eV": 0.74}, "unpaired_electrons": {"0": 1, "-1": 0}, "capture_of_a_carrier": {"charge_before": 0, "captures": "electron", "zero_phonon_line_eV": 4.22, "relaxation_energy_eV": 1.37, "mean_phonon_energy_meV": 78, "huang_rhys_factor": 17.5, "classical_barrier_to_nonradiative_capture_eV": 1.47, "emission_peak_if_radiative_eV": 2.84, "emission_width_at_300_K_eV": 0.81}}, "structure": {"cell": {"a": 5.656, "b": 7.923, "c": 9.643, "alpha": 66.24, "beta": 73, "gamma": 89.6}, "sites": [["Al", "1a", 0, 0, 0], ["Al", "1a", 0.0035, 0.9971, 0.5058], ["Al", "1a", 0.0824, 0.7012, 0.8335], ["Al", "1a", 0.1705, 0.1707, 0.6706], ["Al", "1a", 0.1809, 0.6571, 0.1637], ["Al", "1a", 0.2632, 0.6252, 0.5082], ["Al", "1a", 0.3358, 0.3366, 0.8489], ["Al", "1a", 0.3517, 0.3309, 0.3306], ["Al", "1a", 0.419, 0.0327, 0.1677], ["Al", "1a", 0.5026, 0.9963, 0.5072], ["Al", "1a", 0.5951, 0.9652, 0.8413], ["Al", "1a", 0.6521, 0.6619, 0.6833], ["Al", "1a", 0.6692, 0.6589, 0.1627], ["Al", "1a", 0.744, 0.3687, 0.505], ["Al", "1a", 0.8243, 0.3295, 0.8465], ["Al", "1a", 0.8287, 0.8228, 0.3447], ["Al", "1a", 0.9233, 0.294, 0.1779], ["O", "1a", 0.0096, 0.2475, 0.0021], ["O", "1a", 0.0145, 0.2391, 0.5029], ["O", "1a", 0.1456, 0.904, 0.1723], ["O", "1a", 0.1682, 0.4164, 0.1891], ["O", "1a", 0.1678, 0.4046, 0.6833], ["O", "1a", 0.1694, 0.9242, 0.6612], ["O", "1a", 0.3206, 0.089, 0.843], ["O", "1a", 0.3272, 0.0814, 0.3427], ["O", "1a", 0.338, 0.5754, 0.8327], ["O", "1a", 0.3429, 0.5828, 0.3256], ["O", "1a", 0.4944, 0.7577, 0.0202], ["O", "1a", 0.504, 0.2407, 0.9958], ["O", "1a", 0.6619, 0.4175, 0.6837], ["O", "1a", 0.6679, 0.4205, 0.1813], ["O", "1a", 0.6804, 0.9111, 0.6662], ["O", "1a", 0.6897, 0.9046, 0.1726], ["O", "1a", 0.8415, 0.0676, 0.3468], ["O", "1a", 0.8399, 0.5764, 0.8219], ["O", "1a", 0.8477, 0.5951, 0.326], ["O", "1a", 0.9982, 0.7589, 0.5003], ["O", "1a", 1.0001, 0.7455, 0.0138], ["N", "1a", 0.4823, 0.2355, 0.5063], ["N", "1a", 0.5239, 0.7585, 0.506], ["N", "1a", 0.8615, 0.0944, 0.8359]], "relaxed_in": "r²SCAN", "starting_structure": "a calculated one from the Materials Project"}, "ground_state": {"method": "r²SCAN", "program": "our DFT code", "energy_above_hull_meV_per_atom": 52, "magnetic_order": "none"}, "notes_on_the_results": {"notes": ["Aligned by the mean electrostatic potential, HSE06's valence-band top lies 0.80 eV below r²SCAN's, and its conduction-band bottom 0.07 eV above r²SCAN's, whose gap is 4.99 eV with the supercell's settings. Unless it is said below, a deep level stays put while those edges move, so its depth changes by that edge's shift.", "The formation energies and levels are from single points in our DFT code with r²SCAN, at the same k-point, on the structures that VASP relaxed: the perfect cell's and the defect's at charges of +1, 0 and −1, and also as the trapped hole distorts it. The elements' energies are our DFT code's too, as the chemical potentials are. The structures, the spins, the orbitals that decide which states count and the relaxation that follows a capture are VASP's. So are r²SCAN's own gap and band edges above, and the energy by which the perfect crystal traps a carrier, which therefore compares only roughly with the energies here. Any other structure's energy is VASP's, plus the two codes' difference at the nearest of those charges.", "At the level (0/−1) the hole is localised on a single N (one with 4 Al neighbours). Its energy is taken from the orbital that it empties, in the distorted cell with that orbital filled, since r²SCAN would spread it out, and moves with the valence-band top from r²SCAN to HSE06. It isn't known whether the defect can turn positive, since no starting structure put a second hole into the first one's distortion.", "At a charge of −1, it has 4 Al at 1.81 to 1.91 Å, where O had 4 Al at 1.84 to 2.00 Å. At a charge of 0 the defect has the localised hole. 62% of its orbital is on one N, with 21% in all on two O nearby. The N's 4 bonds to Al, of 1.81 to 1.93 Å, lengthen by between 0.04 and 0.14 Å.", "These energies put the crystal 52 meV per atom above its competing phases of other formulas, so it is taken as level with them, which narrows the chemical potentials' range or fixes them.", "At a charge of 0 the defect can capture an electron from the conduction-band bottom, which frees 4.22 eV. The atoms then move, by 1.4 amu^½ Å in mass-weighted distance, and give 1.37 eV to phonons, so the emission peaks at 2.84 eV. Of that relaxation, 0.41 eV is the correction for the cell's size, mostly for the ions' polarisation beyond it. The motion and its forces are only those within the cell. By the forces that set off that motion, the phonons' mean energy is 78 meV, and so the Huang–Rhys factor is 18. That makes the band 0.77 eV wide at half its height in the cold, and 0.81 eV at 300 K. The two states' parabolas cross 1.5 eV up, which is the classical barrier to capture without light. Any error in HSE06's gap passes into these energies. Stiff modes rule the phonons' mean energy, so the Huang–Rhys factor is a lower bound. In our tests in GaN, this method's emission peaks were 0.15 to 0.9 eV too low.", "At a charge of +2, r²SCAN's own state would be stable. It is left out, since this method can't put a further hole's energy on the same footing as the trapped first one's, so the defect may well turn positive.", "These further numbers aren't settled. A state at a charge of +2 isn't counted, since this method can't put a further, loosely held hole on the same footing as the trapped first one. If it is counted, then by r²SCAN's own states, at +2, +1, 0 and −1, without the trapped one, (+2/−1) lies 0.89 eV above the valence-band top.", "By this method a hole also traps itself in the perfect crystal, by 1.18 eV, so no more than the rest of its depth binds it to the defect.", "N₂ and O₂ are taken as no richer than at 1000 K and 1 bar, and all else is at 0 K. With the Fermi level less than 2.08 eV below the conduction-band bottom its energy is below zero, so it would form until it had pushed the Fermi level back. No growth is in equilibrium with so unstable a crystal. Its own atoms' chemical potentials are on average 0.05 eV higher than those that are used, and one element's may be many times that, which would shift the formation energies, but not the levels.", "Only the nearest neighbours are listed, so longer bonds may be left out. HSE06 often makes so wide a gap too narrow, by a few tenths of an eV or, in the widest, by over 2 eV, so levels may lie further from one edge or both than is given, and one just inside the true gap may be missed. The edges' error also passes into the formation energies of charged states, and of those with a shallow or localised carrier."]}, "run_times": {"this_property": ["Our DFT code, r²SCAN single point (41 atoms, 36 k-points): 31 s on 4 vCPUs (Intel Xeon 6975P-C).", "Our DFT code, HSE06 single point with band energies (41 atoms, 16 k-points, bands at 2 k-points): 3.2 min on 16 vCPUs (AMD EPYC).", "Our DFT code, r²SCAN single point with band energies (41 atoms, 54 k-points, bands at 4 k-points): 38 s on 4 vCPUs (AMD EPYC 9R45).", "Our DFT code, r²SCAN DFPT Γ-point phonons, permittivity and Born charges with their ground state (41 atoms, 36 k-points, further k-points of its own for the field's response): 2.4 min on 16 vCPUs (AMD EPYC).", "pydefect, finite-size charge corrections, 26 runs: 2 to 4 s each on 4 vCPUs, summing to 60 s.", "Our DFT code, r²SCAN single point, 6 runs (82 atoms, 1 k-point): from 25 s (charged cell) to 78 s (spin-polarised) on 4 vCPUs (Intel Xeon), summing to 4.9 min.", "Our DFT code, r²SCAN single point with band energies (41 atoms, 54 k-points, bands at 12 k-points): 64 s on 4 vCPUs (Intel Xeon).", "Its runs, timed or not, include those on the perfect crystal, and any on an element, but not those behind its hull of competing phases."]}}